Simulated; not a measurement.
{"formula": "FeSiO3", "space_group": "C2/c", "property": "surface energy and band edges", "of": {"face": "(1 1 0)", "termination": "O, with Fe at 0.38 Å beneath it as cut"}, "method": {"name": "r²SCAN+U (U = 2.5 eV on Fe) on a slab", "program": "dft", "known_error": "Magnets with a gap are untested, and on ten faces of other crystals ionisation energies were on average 0.8 eV too low in r²SCAN and 0.4 eV off in HSE06, and up to 1.7 and 1.1 too low. No slab in those tests had a U."}, "notes": ["Those differ slightly, which adds to the error of any difference between the runs, and can by itself fail a check.", "The slab was started in the crystal's magnetic order, and no other was tried at the face.", "The moments are sizes, for each element's outermost atoms, however deep those lie. Each is within a sphere whose radius is about 0.4 of its atom's shortest bond, so a change in that bond at the face changes the value by that alone.", "The cut breaks 17.5 Fe–O (2.11 to 2.21 Å) bonds per nm², for the two new faces together.", "The slab is bare and stoichiometric. A learned potential (PET-OMat) chose its cut and starting positions, from which r²SCAN+U relaxed it, with its middle held. A reconstruction may have been missed.", "The remaining notes are on the crystal's structure and ground state.", "The measured crystal that matches it was made under high pressure, and may be only metastable at normal pressure.", "In our tests on oxides, the gap in r²SCAN with a U missed measured ones by 0.5 eV on average, and was about as often too wide as too narrow.", "r²SCAN+U can choose the wrong magnetic order, or give one to a crystal that really has none."], "caution": "Some of these results are doubtful; see the notes after them.", "structure": {"cell": {"a": 9.73, "b": 9.161, "c": 5.284, "beta": 108.6}, "sites": [["Fe", "4e", 0, 0.0966, 0.25], ["Fe", "4e", 0, 0.7451, 0.25], ["Si", "8f", 0.1994, 0.4144, 0.2382], ["O", "8f", 0.1246, 0.0865, 0.6598], ["O", "8f", 0.1206, 0.2615, 0.1305], ["O", "8f", 0.145, 0.4714, 0.4846]], "relaxed_in": "r²SCAN+U (U = 2.5 eV on Fe)", "starting_structure": "a measured one from the Crystallography Open Database", "slab": {"atoms": 120, "thickness_A": 19.5, "surface_cell": {"a": 5.28, "b": 13.18, "gamma": 99.5}}}, "values": {"surface_energy_J_per_m2": 0.81, "ionisation_energy_eV": 5.75, "electron_affinity_eV": 3.15, "gap_at_face_eV": 2.6, "tensile_surface_stress_averaged_over_directions_N_per_m": 1.6, "outer_atoms_move_out_from_slab_middle_A": {"O": 0.07}, "moment_within_spheres_of_topmost_atoms_μB": {"Fe": 3.3}, "their_moment_within_spheres_in_the_crystal_μB": {"Fe": 3.51}}, "ground_state": {"method": "r²SCAN+U", "program": "dft", "energy_above_hull_meV_per_atom": 3, "magnetic_order": "antiferromagnetic"}, "notes_on_the_results": {"notes": ["A calculation of the band edges in HSE06 failed.", "In the slab's middle, the orbitals that have a U started from the crystal's own filling. Near its faces they went on from a thinner slab's, which had started from that too. The free atoms were slightly shaken. Some or all of the outer Fe ions ended in another filling than the crystal's. The outer ions' other fillings weren't searched, and one may lie lower."]}, "run_times": {"this_property": ["The learned potential PET-OMat, first guess at the structure, which DFT may not use (40 atoms): 14 s on 4 vCPUs (Intel Xeon).", "The learned potential PET-OMat, screening and relaxations of candidate slabs, 4 runs: from 2.1 min (at most 96 atoms, 1 face) to 17 min (at most 200 atoms, 10 faces) on 16 vCPUs, summing to 25 min.", "r²SCAN+U relaxation in a fixed cell, 8 runs (spin-polarised): from 2.2 min (40 atoms, 36 k-points, 6 steps) to 14 min (120 atoms, 8 k-points, cell with vacuum, 9 steps) on 16 vCPUs, summing to 59 min.", "r²SCAN+U single point, 13 runs (spin-polarised): from 16 s (40 atoms, 36 k-points) to 9.1 min (120 atoms, 12 k-points, cell with vacuum) on 16 vCPUs (AMD EPYC), summing to 31 min.", "r²SCAN+U single point (120 atoms, 66 k-points, spin-polarised, cell with vacuum): 23 min on 32 vCPUs (AMD EPYC).", "r²SCAN+U single point with band energies, 4 runs (spin-polarised): from 16 s (40 atoms, 20 k-points, bands at 1 k-point) to 8.3 min (120 atoms, 12 k-points, bands at 22 k-points, cell with vacuum) on 16 vCPUs (AMD EPYC), summing to 23 min.", "HSE06 single point with band energies (40 atoms, 20 k-points, bands at 1 k-point, spin-polarised): 2.0 min on 16 vCPUs (Intel Xeon 6975P-C).", "HSE06 single point, with its SCF unconverged, 4 runs (80 atoms, spin-polarised, cell with vacuum): from 19 min to 31 min (both of those: 3 k-points) on 16 vCPUs (AMD EPYC), summing to 1.7 h.", "r²SCAN+U relaxation in a fixed cell, with its SCF unconverged (80 atoms, 8 k-points, spin-polarised, cell with vacuum, 8 steps): 2.0 h on 16 vCPUs (AMD EPYC).", "r²SCAN+U relaxation in a fixed cell (80 atoms, 8 k-points, spin-polarised, cell with vacuum, 7 steps): 67 min on 32 vCPUs (AMD EPYC).", "Together these used 144 vCPU-hours.", "These runs were for 3 cuts of its faces together."]}}